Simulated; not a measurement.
{"formula": "KB6", "space_group": "Pm-3m", "property": "relaxed structure and ground state", "method": {"name": "PBE", "program": "dft", "in_general": "The crystal is relaxed with density functional theory in a plane-wave PAW code, using PBE, a GGA functional, with spin. DFT starts from a learned potential's guess (PET-MAD or PET-OMat) where that lies near the starting structure, and from the starting structure too where the guess goes far. A few collinear magnetic orders are tried wherever a moment survives, and the relaxation keeps the starting symmetry unless such an order lowers it. All this is at 0 K, for perfectly ordered crystals, without zero-point energy, spin–orbit coupling, a Hubbard U or long-range dispersion forces."}, "structure": {"cell": {"a": 4.223}, "sites": [["K", "1a", 0, 0, 0], ["B", "6f", 0.1991, 0.5, 0.5]], "relaxed_in": "PBE", "starting_structure": "a calculated one from the Materials Project", "before_relaxation": {"space_group": "Pm-3m", "cell": {"a": 4.212}, "sites": [["K", "1a", 0, 0, 0], ["B", "6f", 0.1989, 0.5, 0.5]]}}, "values": {"volume_Å3_per_atom": 10.76, "density_g_per_cm3": 2.29, "formation_energy_eV_per_atom": -0.03, "band_gap_eV": 0.0, "magnetic_order": "none"}, "notes_on_the_results": {"notes": ["Relaxed KB₆: space group Pm-3m, 7 atoms in the primitive cell, 10.76 Å³ per atom, 2.29 g/cm³", "Neighbours: K has 24 B at 3.10 Å. B has 5 B (1 at 1.68 and 4 at 1.80 Å) and 4 K at 3.10 Å.", "Formation energy: −0.030 eV per atom, from bcc K (space group Im-3m) and α-rhombohedral B (space group R-3m).", "Magnetism: no moments survive from a start with parallel spins.", "Band gap (PBE): none, so it is a metal. The density of states at the Fermi level, averaged over about 0.1 eV, is 0.20 per eV per atom."]}, "run_times": {"this_calculation": ["PBE single point, 4 runs (7 atoms): from 3 s (128 k-points, spin-polarised) to 5 s (1,372 k-points) on 4 vCPUs (AMD EPYC), summing to 15 s.", "PBE relaxation (7 atoms, 500 k-points, 6 steps): 5 s on 4 vCPUs (AMD EPYC).", "PBE single point with band energies (7 atoms, 9×9×9 k-mesh, bands at 118 k-points): 5 s on 4 vCPUs (AMD EPYC).", "Together these used 1.7 vCPU-minutes."]}}